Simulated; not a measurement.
{"formula": "CeScSb", "space_group": "I4/mmm", "property": "Raman spectrum", "method": {"name": "harmonic modes at Γ, from force constants by displacements in r²SCAN+rVV10", "program": "The DFT code, with our own scripts for the modes and their symmetries", "known_error": "In our tests on 8 metals, half of 23 measured Raman lines were met within 2.1%, but three were 13 to 15% off."}, "notes": ["The lines' areas aren't calculated.", "Scattering by magnons is left out.", "The k-points can move a metal's low modes far: in our tests a denser mesh raised one by half in one metal, and made a large imaginary one real in another.", "The values leave out spin–orbit coupling.", "The remaining notes are on the crystal's structure and ground state.", "r²SCAN leaves the 4f electron of trivalent Ce at the Fermi level, which can make an insulator a metal. A partly filled 4f shell has several states in r²SCAN, and a calculation can end in one that is up to 0.1 eV per atom above the lowest.", "r²SCAN+rVV10 can give a metal moments that are too large, or that the real one lacks, and can choose the wrong order."], "caution": "Some of these results are doubtful; see the notes after them.", "values": {"lines_allowed_by_symmetry": 4, "strongest_line_cm-1": null, "strongest_line_percent_of_area": null, "strongest_line_efficiency_1e-9_per_cm_per_sr": null, "total_efficiency_1e-9_per_cm_per_sr": null, "lines": [{"frequency_cm-1": 65, "symmetry": "Eg", "kinetic_energy_and_motion": "Ce 63%, Sb 37%"}, {"frequency_cm-1": 99, "symmetry": "A1g", "kinetic_energy_and_motion": "Ce 90%"}, {"frequency_cm-1": 128, "symmetry": "A1g", "kinetic_energy_and_motion": "Sb 90%"}, {"frequency_cm-1": 135, "symmetry": "Eg", "kinetic_energy_and_motion": "Sb 63%, Ce 37%"}], "optical_modes_by_where_symmetry_allows_them": {"Raman": "2A1g + 2Eg", "infrared": "2A2u + 3Eu", "neither Raman nor infrared": "B2u"}}, "structure": {"cell": {"a": 4.446, "c": 16.945}, "sites": [["Ce", "4e", 0, 0, 0.1787], ["Sc", "4c", 0, 0.5, 0], ["Sb", "4e", 0, 0, 0.3768]], "relaxed_in": "r²SCAN+rVV10", "starting_structure": "a calculated one from the Materials Project"}, "ground_state": {"method": "r²SCAN+rVV10", "program": "dft", "energy_above_hull_meV_per_atom": 0, "magnetic_order": "ferromagnetic"}, "notes_on_the_results": {"notes": ["In r²SCAN+rVV10 the crystal has no gap, so any laser would be in resonance.", "Its harmonic spectrum, by frozen waves, isn't settled, since shifts of the atoms by about 0.003 Å changed the energy or the moments by more than harmonic forces allow. So its stability isn't known, and the same may have spoilt the numbers here.", "The remaining notes are on the crystal's structure and ground state.", "An estimate puts this formula's other structure higher. It rests on a stored DFT result in the DFT code's r²SCAN, shifted by a fit to the scale of the DFT code's r²SCAN+rVV10. Only the shift depends on a structure that a learned potential relaxed.", "A further run with spin–orbit coupling ended with markedly other moments than the ground state's, which may or may not be the coupling's doing."]}, "run_times": {"this_property": ["r²SCAN+rVV10 finite-difference Γ-point phonons with their ground state (6 atoms, 512 k-points, spin-polarised): 24 min on 16 vCPUs (Intel Xeon)."]}}